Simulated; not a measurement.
{"formula": "CsF5", "space_group": "P6_3/mmc", "property": "spin–orbit splittings at the band edges", "method": {"name": "r²SCAN with spin–orbit coupling", "program": "dft", "known_error": "In our tests on 11 semiconductors with no atom heavier than tellurium, r²SCAN's split-off energies were typically 5% under the measured ones (in Carrier and Wei, arXiv:cond-mat/0403409), while its gaps are usually too narrow, and its spin splittings have had only one test against measurement (Sakano et al., arXiv:1205.3005)."}, "notes": ["The bands, and so the gap, were made self-consistent with spin–orbit coupling, with no atom moved.", "The crystal has an inversion, which with time reversal keeps every level twofold, so no band's spins are split.", "The remaining notes are on the crystal's structure and ground state.", "DFT overbinds the F₃⁻ ion. In our test of the free ion, F⁻ and F₂ bind by 1.03 eV in CCSD(T), but by 1.76 in r²SCAN and 1.24 in HSE06. So a crystal that holds it can seem more stable than it is, by about that difference for each ion. In our tests on three salts of Br₃⁻ and I₃⁻, which are measured from the solid halogens, r²SCAN and HSE06 differed by under 0.1 eV, against 0.6 to 0.7 for those of F₃⁻.", "The gap of a halide in r²SCAN is typically 25 to 35% too narrow, by our tests."], "structure": {"cell": {"a": 5.454, "c": 9.145}, "sites": [["Cs", "2c", "1/3", "2/3", 0.25], ["F", "2d", "1/3", "2/3", 0.75], ["F", "4e", 0, 0, 0.1733], ["F", "4f", "1/3", "2/3", 0.5629]], "relaxed_in": "r²SCAN", "starting_structure": "a calculated one from the Alexandria database"}, "values": {"r²SCAN_gap_without_the_coupling_eV": 1.7, "r²SCAN_gap_with_the_coupling_eV": 1.69, "valence_top_at": "K", "conduction_bottom_at": "Γ", "valence_spin_splitting_meV": 0, "valence_spin_splitting_coefficient_α_eV_Å": 0, "conduction_spin_splitting_meV": 0, "conduction_spin_splitting_coefficient_α_eV_Å": 0}, "ground_state": {"method": "r²SCAN", "program": "dft", "energy_above_hull_meV_per_atom": 59, "magnetic_order": "none"}, "notes_on_the_results": {"notes": ["Without the coupling, neither edge is a threefold level that lies clear of the other bands, so no split-off energy is given.", "The remaining notes are on the crystal's structure and ground state.", "The crystal's relaxation began in space group P2_1/m with 12 atoms in the primitive cell, and ended within 0.03 Å of the higher symmetry of space group P6_3/mmc."]}, "run_times": {"this_property": ["r²SCAN+SOC single point with band energies (12 atoms, 48 k-points, with a search for the band edges over many further k-points): 11 s on 16 vCPUs (Intel Xeon)."]}}